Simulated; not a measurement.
{"series": "A free film of a compound in the phase polar orthorhombic (Pca2₁) with (001) faces, 5 layers of cations thick, at its crystal's own lattice, bare", "what_changes": "the compound", "about": "These values are gathered from the members' own records, and the series may have further members that aren't given here. A pair of members is compared in the methods that have both. The methods disagree on it if two put it in opposite orders, each by more than any stated margin, and it's otherwise too close to tell if one is within that margin. Signs are counted likewise. A percentage is null where the mean size is within the margin. Agreement between methods doesn't show that they're right.", "quantities": [{"quantity": "the film's energy over the compound's usual crystal, in meV per cation", "methods_and_checks": ["Single points, in VASP unless another code is named, on r²SCAN+rVV10 structures that the learned potential PET-MAD searched, at 0 K with static nuclei. One-shot HSE06 is HSE06's energy and levels on r²SCAN+rVV10's orbitals, without self-consistency. r²SCAN+rVV10's bare surface energies, as means over Wulff shapes, against 17 measured on oxides, nearly all by calorimetry on powders: 28% off on average (our mark is 25%), and 7 are too large in size; the changes between them are 79% off (mark 50%), and 37 of 49 go the right way. This missed our marks. The measurements disagree too: monoclinic ZrO2 has 3.45 J/m² by its heat of solution (Radha et al., 2009), and 1.93 by that of adsorbing water (Drazin and Castro, 2015). r²SCAN+rVV10's shifts of the outer atoms, against 18 from diffraction on TiO2, Al2O3, MgO and ZnO: 64% off on average (our mark is 40%), and 12 are too large in size; 16 of 18 have the right sign. This missed our marks. A search with twice the effort, from another seed, found a lower form, by over 0.02 J/m², in 0 of 40 bare films that keep their phase. The largest gain was 0.00 J/m², or 0% of their mean surface energy. The records give the forms so found, but a film with no such start may have missed as much."], "members": [{"member": "HfO2", "note": "It has left its phase, as it was cut.", "r²SCAN+rVV10": 707.6, "r²SCAN": 619.3, "PBEsol": 598.1, "LDA": 697.6, "one-shot HSE06": 564.6, "HSE06": 562.8}, {"member": "ZrO2", "note": "It has left its phase, as it was cut.", "r²SCAN+rVV10": 638.4, "r²SCAN": 556.9, "PBEsol": 548.5, "LDA": 651.0, "one-shot HSE06": 521.4, "HSE06": 521.9}, {"member": "Hf0.5Zr0.5O2", "note": "It has left its phase, as it was cut.", "r²SCAN+rVV10": 667.4, "r²SCAN": 582.8, "PBEsol": 569.2, "LDA": 669.7, "one-shot HSE06": 538.9, "HSE06": 538.1}], "agreement": {"margin": 3.0, "all methods": {"on_each_member's_sign": {"agree": 3, "disagree": 0}, "on_each_pair's_order": {"agree": 3, "disagree": 0}}, "r²SCAN against r²SCAN+rVV10": {"on_each_member's_sign": {"agree": 3, "disagree": 0}, "on_each_pair's_order": {"agree": 3, "disagree": 0}, "mean_difference": -84.8, "mean_absolute_difference_as_percent_of_the_mean_size": 12.6, "mean_absolute_difference_in_changes_between_members_as_percent_of_their_mean_size": 9.8}, "PBEsol against r²SCAN+rVV10": {"on_each_member's_sign": {"agree": 3, "disagree": 0}, "on_each_pair's_order": {"agree": 3, "disagree": 0}, "mean_difference": -99.2, "mean_absolute_difference_as_percent_of_the_mean_size": 14.8, "mean_absolute_difference_in_changes_between_members_as_percent_of_their_mean_size": 28.3}, "LDA against r²SCAN+rVV10": {"on_each_member's_sign": {"agree": 3, "disagree": 0}, "on_each_pair's_order": {"agree": 3, "disagree": 0}, "mean_difference": 1.63, "mean_absolute_difference_as_percent_of_the_mean_size": 1.2, "mean_absolute_difference_in_changes_between_members_as_percent_of_their_mean_size": 32.7}, "one-shot HSE06 against r²SCAN+rVV10": {"on_each_member's_sign": {"agree": 3, "disagree": 0}, "on_each_pair's_order": {"agree": 3, "disagree": 0}, "mean_difference": -130.0, "mean_absolute_difference_as_percent_of_the_mean_size": 19.3, "mean_absolute_difference_in_changes_between_members_as_percent_of_their_mean_size": 37.6}, "HSE06 against r²SCAN+rVV10": {"on_each_member's_sign": {"agree": 3, "disagree": 0}, "on_each_pair's_order": {"agree": 3, "disagree": 0}, "mean_difference": -130.0, "mean_absolute_difference_as_percent_of_the_mean_size": 19.4, "mean_absolute_difference_in_changes_between_members_as_percent_of_their_mean_size": 40.9}}}, {"quantity": "the film's gap, in eV", "methods_and_checks": ["Single points, in VASP unless another code is named, on r²SCAN+rVV10 structures that the learned potential PET-MAD searched, at 0 K with static nuclei. One-shot HSE06 is HSE06's energy and levels on r²SCAN+rVV10's orbitals, without self-consistency. The crystals' ionisation energies in HSE06, one-shot or self-consistent, against 9 from photoemission on oxides and GaN: 7% off on average (our mark is 10%), and 3 are too large in size; the changes between them are 71% off (mark 50%), and 24 of 27 go the right way. This missed our marks. A search with twice the effort, from another seed, found a lower form, by over 0.02 J/m², in 0 of 40 bare films that keep their phase. The largest gain was 0.00 J/m², or 0% of their mean surface energy. The records give the forms so found, but a film with no such start may have missed as much. One-shot gaps are wider than self-consistent ones by 10% in TiO2, 32% in CeO2, and within 5% of them in our other compounds that had both."], "members": [{"member": "HfO2", "note": "It has left its phase, as it was cut.", "r²SCAN+rVV10": 4.18, "one-shot HSE06": 5.41, "HSE06": 5.28}, {"member": "ZrO2", "note": "It has left its phase, as it was cut.", "r²SCAN+rVV10": 3.96, "one-shot HSE06": 5.17, "HSE06": 5.05}, {"member": "Hf0.5Zr0.5O2", "note": "It has left its phase, as it was cut.", "r²SCAN+rVV10": 4.09, "one-shot HSE06": 5.31, "HSE06": 5.18}], "agreement": {"margin": 0.05, "all methods": {"on_each_member's_sign": {"agree": 3, "disagree": 0}, "on_each_pair's_order": {"agree": 3, "disagree": 0}}, "one-shot HSE06 against r²SCAN+rVV10": {"on_each_member's_sign": {"agree": 3, "disagree": 0}, "on_each_pair's_order": {"agree": 3, "disagree": 0}, "mean_difference": 1.22, "mean_absolute_difference_as_percent_of_the_mean_size": 29.9, "mean_absolute_difference_in_changes_between_members_as_percent_of_their_mean_size": 9.1}, "HSE06 against r²SCAN+rVV10": {"on_each_member's_sign": {"agree": 3, "disagree": 0}, "on_each_pair's_order": {"agree": 3, "disagree": 0}, "mean_difference": 1.09, "mean_absolute_difference_as_percent_of_the_mean_size": 26.8, "mean_absolute_difference_in_changes_between_members_as_percent_of_their_mean_size": 4.5}}}, {"quantity": "the vacuum's level beside the polarisation's negative face, over that beside its positive one, in eV", "methods_and_checks": ["Single points, in VASP unless another code is named, on r²SCAN+rVV10 structures that the learned potential PET-MAD searched, at 0 K with static nuclei. One-shot HSE06 is HSE06's energy and levels on r²SCAN+rVV10's orbitals, without self-consistency. It hasn't been checked against measurements. A search with twice the effort, from another seed, found a lower form, by over 0.02 J/m², in 0 of 40 bare films that keep their phase. The largest gain was 0.00 J/m², or 0% of their mean surface energy. The records give the forms so found, but a film with no such start may have missed as much."], "members": [{"member": "HfO2", "note": "It has left its phase, as it was cut.", "r²SCAN+rVV10": 0.02, "r²SCAN": 0.02, "PBEsol": 0.02, "LDA": 0.02}, {"member": "ZrO2", "note": "It has left its phase, as it was cut.", "r²SCAN+rVV10": 0.04, "r²SCAN": 0.04, "PBEsol": 0.03, "LDA": 0.04}, {"member": "Hf0.5Zr0.5O2", "note": "It has left its phase, as it was cut.", "r²SCAN+rVV10": -0.05, "r²SCAN": -0.05, "PBEsol": -0.05, "LDA": -0.04}], "agreement": {"margin": 0.05, "all methods": {"on_each_member's_sign": {"agree": 0, "disagree": 0, "too_close_to_tell": 3}, "on_each_pair's_order": {"agree": 2, "disagree": 0, "too_close_to_tell": 1}}, "r²SCAN against r²SCAN+rVV10": {"on_each_member's_sign": {"agree": 0, "disagree": 0, "too_close_to_tell": 3}, "on_each_pair's_order": {"agree": 2, "disagree": 0, "too_close_to_tell": 1}, "mean_difference": 0.0, "mean_absolute_difference_as_percent_of_the_mean_size": null, "mean_absolute_difference_in_changes_between_members_as_percent_of_their_mean_size": 0.0}, "PBEsol against r²SCAN+rVV10": {"on_each_member's_sign": {"agree": 0, "disagree": 0, "too_close_to_tell": 3}, "on_each_pair's_order": {"agree": 2, "disagree": 0, "too_close_to_tell": 1}, "mean_difference": -0.00333, "mean_absolute_difference_as_percent_of_the_mean_size": null, "mean_absolute_difference_in_changes_between_members_as_percent_of_their_mean_size": 11.1}, "LDA against r²SCAN+rVV10": {"on_each_member's_sign": {"agree": 0, "disagree": 0, "too_close_to_tell": 3}, "on_each_pair's_order": {"agree": 2, "disagree": 0, "too_close_to_tell": 1}, "mean_difference": 0.00333, "mean_absolute_difference_as_percent_of_the_mean_size": null, "mean_absolute_difference_in_changes_between_members_as_percent_of_their_mean_size": 11.1}}}]}